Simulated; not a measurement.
{"material": "amorphous SiO₂/largely crystalline HfO₂ with an oxide layer of 50% Li and 50% Lu", "family": "dipole layers between amorphous silica and largely crystalline hafnia", "design": {"dopant": "Li", "codopant": "Lu", "share": 50}, "added_cations_1e14_per_cm2": {"Li": 3.63, "Lu": 3.63}, "method": "Learned potentials made this structure. NEP89 quenched the two films, and PET-MAD relaxed them, and then, with every mass set to 25 u, melted the middle of the stack at 5000 K, held it at 3200 K for 4.5 ps, cooled it to 1400 K in 9 ps and then to 100 K, and relaxed it. r²SCAN at 500 eV (PAW, Γ point, dipole correction) then relaxed it for up to 12 steps, towards 0.12 eV/Å. Atoms tagged 0 stayed where the potentials put them, and those tagged 2 moved as one body. The undoped stacks' and crystalline oxides' values were calculated beforehand in the DFT code, with the same PAW files. A threshold shift is the vacuum step of a blank, which is the same stack with a layer of HfO₂, less this stack's.", "check_against_measurements": "This method missed its check: for six elements, differences between mean shifts were 0.32 V off, where 0.25 was allowed and predicting no change gives 0.44. That supports a large change's direction, and not its size. The other quantities are unchecked. No measured shift was compared for Li. No measured shift was compared for Lu.", "limits": "There is no silicon channel, gate metal or fixed charge, and the layer was put at the interface by hand. The potentials have no explicit long-range electrostatics. PET-MAD's energies favour large dipoles more than r²SCAN's do, so it probably exaggerates differences between layers. The slab's free faces can set its gap. The melt's height is fixed by an assumed volume for each oxide, which the added thickness mostly repeats.", "note": "This is one small glass. Its step scatters from glass to glass by 0.6 to 1.2 V, depending on the layer, so only the mean of many is a prediction. A state's shares are as the DFT code divides it among the atoms, and another division would give other shares.", "zero_of_the_shifts": "The blank only adds HfO₂ to HfO₂, which should shift nothing, yet its vacuum step lies 0.26 ± 0.05 V from that of the stack with no layer, for an unknown cause. So the zero of these shifts is unsure by about that much, and those from the blank were mostly more negative than the measured ones.", "threshold_shift_of_all_cells_V": {"mean": -0.632, "standard_error": 0.084, "cells": 128, "mean_from_the_stack_with_no_layer": -0.367}, "r2SCAN": {"vacuum_step_hafnia_less_silica_eV": -0.442, "slab_gap_eV": 4.012, "highest_filled_state_shares": {"Si": 0.01, "O": 0.91, "Hf": 0.02, "Li": 0.02, "Lu": 0.04}, "lowest_empty_state_shares": {"Si": 0.0, "O": 0.44, "Hf": 0.56, "Li": 0.0, "Lu": 0.0}, "threshold_shift_V": -1.098, "largest_force_left_eV_per_angstrom": 0.48, "dopants": {"Li": {"effective_coordination_number": 3.25, "oxygen_bond_angstrom": 2.004, "share_of_its_oxygens_on_Si": 0.5, "share_of_its_oxygens_on_Hf": 0.5}, "Lu": {"effective_coordination_number": 5.27, "oxygen_bond_angstrom": 2.209, "share_of_its_oxygens_on_Si": 0.78, "share_of_its_oxygens_on_Hf": 0.33}}, "Si_O_Si_bridges": 39, "oxygens_on_one_Si": 18, "O_O_bonds": 0}, "structure_from_the_learned_potentials": {"cell_angstrom": [10.5, 10.5, 29.0], "elements": "Si O Si O O O O Si Si Si O Si Si O O O O O Si O O O Si Si O O Si O O Si Si O Si O O O O O Si O O Si O O O O O Si Si O O O O Si Si O O O O O O Si Si O O O O Si O Si O O O Hf Hf O Hf Hf O Hf Hf O O O O O O O O O Hf Hf Hf O O O O O O O Hf Hf Hf Hf O O O O Hf O O O Hf O O Hf O O O O O Hf O O O O O Hf O O O O Hf O Hf Hf Hf Hf O O O O O Hf Li O Li Li O O O Lu O Lu Lu O O Lu Li O", "tags": "1111100100001101100111010101011000010011100001010010110000011100101110112221112112112111112221111212111212121111121222121121221211121111121112211111111111111111", "positions_angstrom": [[7.488, 6.913, 10.181], [2.351, 9.272, 13.21], [1.121, 4.331, 10.958], [6.139, 4.05, 12.692], [5.056, 1.806, 10.515], [4.228, 0.771, 6.334], [3.615, 0.023, 8.688], [10.383, 6.91, 10.432], [8.544, 1.323, 6.45], [1.654, 8.799, 6.954], [7.317, 7.693, 6.431], [6.32, 3.353, 6.486], [7.798, 0.394, 13.54], [7.044, 0.666, 9.676], [10.498, 6.438, 8.875], [7.247, 5.738, 11.236], [9.309, 0.432, 12.889], [3.289, 8.769, 6.785], [4.272, 9.977, 7.303], [6.354, 8.044, 10.336], [1.371, 3.799, 9.418], [1.73, 6.33, 14.443], [1.027, 1.058, 6.165], [6.327, 2.111, 9.514], [3.034, 5.487, 8.351], [7.068, 3.354, 10.252], [7.544, 6.204, 7.073], [8.902, 7.553, 10.503], [8.376, 9.32, 8.314], [4.714, 6.719, 15.869], [5.136, 0.659, 11.699], [3.107, 3.1, 7.46], [0.102, 6.146, 7.295], [7.594, 2.522, 5.901], [7.888, 10.376, 6.034], [1.445, 1.017, 13.514], [9.104, 5.886, 6.766], [1.35, 9.315, 8.495], [6.262, 4.435, 11.151], [9.616, 10.47, 10.3], [7.91, 1.7, 14.471], [2.081, 4.222, 7.995], [1.308, 1.248, 7.77], [0.946, 4.78, 6.988], [2.177, 1.953, 5.387], [4.937, 4.891, 10.273], [8.712, 1.345, 8.094], [4.87, 8.147, 11.022], [7.343, 9.203, 7.034], [6.665, 4.953, 6.493], [7.512, 9.548, 14.44], [1.139, 9.95, 5.907], [8.536, 6.473, 14.414], [3.618, 5.744, 9.877], [8.544, 0.18, 9.218], [5.803, 9.532, 7.426], [6.145, 2.661, 7.964], [0.892, 7.412, 6.645], [7.179, 6.339, 8.652], [0.872, 7.925, 11.214], [0.838, 3.28, 12.089], [2.877, 0.305, 13.681], [2.012, 0.276, 8.882], [4.918, 3.121, 5.649], [2.492, 5.422, 11.046], [10.025, 1.533, 5.805], [1.796, 0.619, 10.402], [1.952, 5.904, 15.97], [10.455, 5.466, 11.165], [3.613, 2.255, 6.16], [4.007, 7.356, 9.78], [4.649, 9.719, 11.101], [1.904, 9.679, 21.764], [8.91, 8.008, 22.895], [0.171, 5.571, 21.286], [10.268, 6.056, 19.249], [8.928, 2.649, 20.704], [7.109, 5.486, 17.487], [8.92, 4.582, 21.792], [0.162, 4.197, 18.219], [5.164, 7.9, 19.091], [7.161, 6.763, 23.022], [7.212, 3.641, 20.304], [7.08, 1.441, 17.013], [5.408, 1.616, 22.469], [3.938, 6.205, 19.339], [6.993, 8.821, 19.41], [1.706, 7.206, 16.936], [0.159, 1.124, 20.432], [5.207, 9.851, 17.768], [3.651, 0.28, 22.302], [7.152, 0.28, 22.313], [5.408, 8.016, 22.888], [3.347, 8.746, 19.088], [3.703, 3.58, 20.166], [8.895, 4.557, 17.197], [5.556, 6.984, 17.269], [3.663, 9.202, 23.605], [10.43, 8.817, 15.179], [8.911, 1.612, 22.485], [0.075, 0.838, 18.138], [8.429, 2.635, 16.243], [3.62, 0.573, 18.34], [3.671, 5.575, 21.285], [7.288, 6.197, 19.335], [1.91, 1.616, 22.467], [8.364, 7.37, 17.194], [1.899, 7.109, 21.088], [7.263, 4.882, 14.153], [3.261, 0.982, 20.36], [10.213, 1.681, 16.266], [5.602, 4.309, 18.123], [1.869, 2.625, 20.683], [5.421, 4.588, 21.782], [4.453, 7.315, 12.293], [0.15, 0.278, 22.312], [5.401, 7.108, 21.082], [3.66, 6.761, 23.025], [8.924, 10.099, 18.248], [0.156, 9.198, 23.613], [1.931, 5.134, 18.702], [6.946, 0.247, 18.581], [7.15, 9.201, 23.613], [1.496, 2.489, 18.603], [1.92, 4.586, 21.783], [0.161, 6.757, 23.031], [7.405, 1.085, 20.468], [7.176, 5.572, 21.284], [0.147, 3.717, 20.333], [3.9, 8.013, 15.468], [1.811, 10.426, 17.52], [5.41, 9.681, 21.753], [3.637, 4.148, 18.123], [0.313, 8.59, 19.151], [8.663, 8.185, 15.347], [8.912, 7.956, 19.098], [5.531, 2.699, 20.712], [1.907, 8.011, 22.893], [3.568, 5.486, 16.279], [5.384, 1.502, 19.139], [9.262, 2.468, 18.583], [8.914, 7.105, 21.087], [8.904, 9.675, 21.767], [1.828, 7.335, 19.005], [5.647, 2.663, 16.924], [0.967, 4.681, 16.318], [5.388, 7.639, 8.46], [4.943, 9.671, 15.699], [3.789, 2.333, 17.32], [5.827, 6.194, 14.864], [6.582, 0.519, 12.436], [1.931, 9.089, 15.771], [3.383, 0.119, 15.191], [10.263, 2.248, 13.668], [0.564, 10.147, 11.759], [9.064, 3.882, 14.45], [6.806, 4.01, 15.869], [2.392, 7.228, 12.696], [9.99, 5.296, 15.119], [4.026, 1.019, 12.801]]}, "structure_after_r2SCAN": {"cell_angstrom": [10.5, 10.5, 29.0], "elements": "Si O Si O O O O Si Si Si O Si Si O O O O O Si O O O Si Si O O Si O O Si Si O Si O O O O O Si O O Si O O O O O Si Si O O O O Si Si O O O O O O Si Si O O O O Si O Si O O O Hf Hf O Hf Hf O Hf Hf O O O O O O O O O Hf Hf Hf O O O O O O O Hf Hf Hf Hf O O O O Hf O O O Hf O O Hf O O O O O Hf O O O O O Hf O O O O Hf O Hf Hf Hf Hf O O O O O Hf Li O Li Li O O O Lu O Lu Lu O O Lu Li O", "tags": "1111100100001101100111010101011000010011100001010010110000011100101110112221112112112111112221111212111212121111121222121121221211121111121112211111111111111111", "positions_angstrom": [[7.49, 6.93, 10.175], [2.28, 9.445, 13.052], [1.148, 4.38, 10.988], [5.897, 4.09, 12.565], [4.969, 1.828, 10.383], [4.228, 0.771, 6.334], [3.615, 0.023, 8.688], [10.408, 6.956, 10.424], [8.544, 1.323, 6.45], [1.654, 8.799, 6.954], [7.317, 7.693, 6.431], [6.32, 3.353, 6.486], [7.642, 0.552, 13.419], [7.039, 0.666, 9.664], [10.498, 6.438, 8.875], [7.205, 5.738, 11.209], [9.169, 0.516, 12.836], [3.289, 8.769, 6.785], [4.272, 9.977, 7.303], [6.375, 8.092, 10.268], [1.372, 3.833, 9.44], [1.252, 6.288, 14.043], [1.027, 1.058, 6.165], [6.314, 2.105, 9.497], [3.034, 5.487, 8.351], [7.05, 3.344, 10.246], [7.544, 6.204, 7.073], [8.904, 7.555, 10.508], [8.376, 9.32, 8.314], [4.327, 6.797, 15.566], [5.004, 0.74, 11.61], [3.107, 3.1, 7.46], [0.102, 6.146, 7.295], [7.594, 2.522, 5.901], [7.888, 10.376, 6.034], [1.32, 1.087, 13.591], [9.104, 5.886, 6.766], [1.35, 9.315, 8.495], [6.188, 4.451, 11.051], [9.627, 10.455, 10.272], [7.753, 1.887, 14.295], [2.081, 4.222, 7.995], [1.308, 1.248, 7.77], [0.946, 4.78, 6.988], [2.177, 1.953, 5.387], [4.935, 4.929, 10.12], [8.712, 1.345, 8.094], [4.902, 8.187, 10.97], [7.343, 9.203, 7.034], [6.665, 4.953, 6.493], [7.23, 9.74, 14.327], [1.139, 9.95, 5.907], [8.277, 6.728, 13.831], [3.603, 5.796, 9.853], [8.544, 0.18, 9.218], [5.803, 9.532, 7.426], [6.145, 2.661, 7.964], [0.892, 7.412, 6.645], [7.179, 6.339, 8.652], [0.889, 7.977, 11.198], [0.858, 3.383, 12.167], [2.789, 0.442, 13.611], [2.012, 0.276, 8.882], [4.918, 3.121, 5.649], [2.512, 5.478, 11.048], [10.025, 1.533, 5.805], [1.777, 0.634, 10.397], [1.51, 5.971, 15.596], [10.466, 5.525, 11.203], [3.613, 2.255, 6.16], [4.002, 7.406, 9.75], [4.603, 9.744, 11.092], [1.409, 9.878, 21.413], [8.415, 8.207, 22.543], [-0.324, 5.77, 20.934], [9.822, 6.282, 18.911], [8.422, 2.859, 20.366], [6.631, 5.708, 17.059], [8.425, 4.781, 21.44], [-0.268, 4.365, 17.876], [4.672, 8.132, 18.798], [6.666, 6.962, 22.671], [6.714, 3.843, 19.944], [6.562, 1.578, 16.668], [4.914, 1.815, 22.117], [3.432, 6.426, 19.013], [6.544, 9.026, 19.115], [1.342, 7.317, 16.536], [-0.324, 1.282, 20.082], [4.773, 10.036, 17.511], [3.156, 0.479, 21.95], [6.658, 0.479, 21.961], [4.913, 8.215, 22.536], [2.832, 8.951, 18.736], [3.227, 3.785, 19.81], [8.408, 4.723, 17.028], [4.932, 7.315, 16.975], [3.168, 9.401, 23.253], [10.165, 8.958, 14.802], [8.416, 1.811, 22.133], [-0.354, 0.916, 17.908], [8.006, 2.761, 16.136], [3.185, 0.79, 17.971], [3.176, 5.774, 20.933], [6.777, 6.415, 18.96], [1.415, 1.815, 22.115], [7.927, 7.536, 16.807], [1.404, 7.308, 20.736], [7.126, 5.012, 13.863], [2.801, 1.185, 20.015], [9.866, 1.897, 16.043], [5.088, 4.553, 17.648], [1.398, 2.835, 20.345], [4.926, 4.788, 21.43], [4.593, 7.295, 12.228], [-0.345, 0.477, 21.96], [4.906, 7.307, 20.73], [3.166, 6.96, 22.674], [8.434, 10.265, 17.88], [-0.339, 9.397, 23.261], [1.459, 5.323, 18.412], [6.487, 0.44, 18.286], [6.655, 9.4, 23.262], [1.042, 2.657, 18.303], [1.425, 4.785, 21.432], [-0.334, 6.956, 22.68], [6.904, 1.3, 20.14], [6.681, 5.771, 20.933], [-0.351, 3.899, 19.992], [3.473, 7.864, 14.766], [1.374, 10.621, 17.163], [4.915, 9.88, 21.401], [3.148, 4.317, 17.755], [-0.159, 8.819, 18.713], [8.404, 8.277, 14.994], [8.418, 8.134, 18.736], [5.036, 2.895, 20.374], [1.412, 8.21, 22.542], [3.162, 5.58, 15.887], [4.909, 1.735, 18.78], [8.764, 2.555, 18.262], [8.419, 7.304, 20.735], [8.409, 9.874, 21.416], [1.354, 7.5, 18.652], [5.168, 2.858, 16.404], [0.645, 4.699, 16.051], [5.398, 7.62, 8.432], [4.914, 9.813, 15.535], [3.312, 2.525, 16.934], [5.734, 6.308, 14.973], [6.456, 0.692, 12.311], [1.594, 9.255, 15.51], [3.304, 0.148, 15.104], [10.101, 2.337, 13.769], [0.496, 10.21, 11.786], [8.89, 4.131, 14.036], [6.544, 4.086, 15.517], [2.524, 7.384, 12.733], [10.02, 5.62, 13.427], [3.895, 1.166, 12.696]]}, "run_times": ["melt and quench of 2 cells with the learned potential PET-MAD, 64 runs (160 atoms): 1,886 to 5,383 s each on 4 vCPUs (AMD EPYC, Intel Xeon).", "r²SCAN relaxation, 128 runs (160 atoms): 102 to 1,441 s each on 16 vCPUs (AMD EPYC, Intel Xeon).", "HSE06 single point, 4 runs (160 atoms): 375 to 519 s each on 16 vCPUs (AMD EPYC)."]}